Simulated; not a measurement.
{"formula": "K2NbF7", "space_group": "P2_1/c", "property": "band gap under pressure", "method": {"name": "r²SCAN, from cells of slightly less and more volume with the shape and atoms relaxed, at 0 K", "program": "dft", "known_error": "In our tests of r²SCAN on nine mostly stiff crystals without moments, the gap's dE/d ln V was on average 1.0 eV from the measured one and its dE/dP 7 meV per GPa, though a soft crystal's error per GPa can be many times that."}, "notes": ["The remaining notes are on the crystal's structure and ground state.", "The gap of a halide in r²SCAN is typically 25 to 35% too narrow, by our tests."], "caution": "Some of these results are doubtful; see the notes after them.", "values": {"gap_slope_with_pressure_meV_per_GPa": 3.2, "gap_slope_with_log_volume_eV": -0.09, "least_direct_gap_slope_with_log_volume_eV": -0.09, "hydrostatic_bulk_modulus_GPa": 27.6}, "structure": {"cell": {"a": 5.774, "b": 12.659, "c": 8.507, "beta": 90.07}, "sites": [["K", "4e", 0.237, 0.2173, 0.4451], ["K", "4e", 0.2378, 0.5599, 0.3204], ["Nb", "4e", 0.2735, 0.6289, 0.7799], ["F", "4e", 0.0433, 0.6075, 0.6111], ["F", "4e", 0.0439, 0.7442, 0.8018], ["F", "4e", 0.1934, 0.6253, 0.0009], ["F", "4e", 0.2077, 0.0216, 0.2914], ["F", "4e", 0.4348, 0.0767, 0.6303], ["F", "4e", 0.4641, 0.7424, 0.2933], ["F", "4e", 0.4662, 0.6099, 0.5914]], "relaxed_in": "r²SCAN", "starting_structure": "a calculated one from the Materials Project"}, "ground_state": {"method": "r²SCAN", "program": "dft", "energy_above_hull_meV_per_atom": 0, "band_gap_eV": 5.44, "magnetic_order": "none"}, "notes_on_the_results": {"notes": ["With 2% less and more volume (steps of 0.02 in ln V), and the shape and atoms relaxed, the pressure changes by +0.59 and −0.52 GPa, which is a bulk modulus of 27.6 GPa. Each 1% of volume changes a by 0.37%, b by 0.28% and c by 0.35%, and the angles too.", "The r²SCAN gap changes by +3 meV when squeezed and by −1 meV when stretched, so dE/d ln V is −0.09 eV and dE/dP is 3.2 meV per GPa. The two sides differ, so that slope is rough.", "The gap stays direct, so the least direct gap has nearly the same slope.", "A slope of under 1 eV in the volume is within the method's error, so even its sign is unsure."]}, "run_times": {"this_property": ["r²SCAN relaxation in a fixed cell, 9 runs (40 atoms, 84 k-points): from 14 s to 53 s (both of those: 1 step) on 16 vCPUs, summing to 5.6 min.", "r²SCAN single point with band energies, 3 runs (40 atoms, 16 k-points, bands at 36 k-points): 12 to 47 s each on 16 vCPUs, summing to 73 s.", "Together these used 1.8 vCPU-hours."]}}